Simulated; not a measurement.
{"formula": "HfSiAs", "space_group": "P4/nmm", "property": "relaxed structure and formation energy", "method": {"name": "r²SCAN", "program": "dft", "known_error": "On compounds other than oxides and halides in our tests, it missed measured formation enthalpies by 0.06 eV per atom and volumes by 1.6% on average. Its competing phases and elements may have used any of our builds. Put on one zero, their energies agreed within 0.13 meV per atom in nine of ten, but about one magnetic run in fifty ended in another state."}, "notes": ["A learned potential took the relaxation's first steps, and DFT finished it. No distortion of lower symmetry was looked for, except any that an order of spins or orbitals brings, so the crystal may be unstable against one.", "The values with spin–orbit coupling rest on a further run, with no atom moved. All the others leave it out.", "The hull is built from a list of measured and predicted phases of these elements, in the same method. Most of those were relaxed by a learned potential and then loosely by DFT, which in a few left the potential's cell as it was.", "In our tests the cohesive energies of 22 transition metals missed by 0.4 eV per atom on average, and a compound carries its elements' errors in proportion.", "The states at the Fermi level are averaged over about 0.1 eV.", "The formation energy is relative to hcp Hf, diamond Si and black As (not its usual form).", "Our list of phases has no other structure of this formula, so none was compared."], "values": {"formation_energy_eV_per_atom": -0.747, "energy_above_hull_meV_per_atom": 21, "cohesive_energy_eV_per_atom": 5.38, "band_gap_eV": 0.0, "states_at_fermi_level_per_eV_per_atom": 0.3, "unenhanced_sommerfeld_coefficient_mJ_per_K2_per_mol_of_atoms": 0.71, "density_g_per_cm3": 8.82, "volume_Å3_per_atom": 17.67, "magnetic_order": "none", "formation_energy_with_spin_orbit_eV_per_atom": -0.747, "band_gap_with_spin_orbit_eV": 0.0, "states_at_fermi_level_with_spin_orbit_per_eV_per_atom": 0.31, "dimensions_of_bonding": 3, "is_polar": false, "nearest_neighbours_Å": {"Si–Si": 2.54, "Hf–As": 2.72}, "neighbours": {"Hf": "5 As (4 at 2.72 and 1 at 2.91 Å), 4 Si at 2.82 Å and 4 Hf at 3.59 Å", "Si": "4 Si at 2.54 Å and 4 Hf at 2.82 Å", "As": "5 Hf (4 at 2.72 and 1 at 2.91 Å) [AsHf₅ square pyramid]"}, "lowest_mixture_of_other_formulas": [{"formula": "HfAs", "space_group": "P6_3/mmc", "share_of_atoms": 0.667, "formation_energy_eV_per_atom": -1.151, "structure_is_from": "the Materials Project"}, {"formula": "Si", "share_of_atoms": 0.333}], "energy_above_that_mixture_meV_per_atom": 21}, "structure": {"origin_choice": 2, "cell": {"a": 3.585, "c": 8.246}, "sites": [["Hf", "2c", 0.25, 0.25, 0.2637], ["Si", "2a", 0.75, 0.25, 0], ["As", "2c", 0.25, 0.25, 0.616]], "relaxed_in": "r²SCAN", "before_relaxation": {"source": "a calculated one, made by putting other elements into a structure from the Materials Project or the Crystallography Open Database and relaxing it with the learned potential PET-OMat", "space_group": "P4/nmm", "origin_choice": 2, "cell": {"a": 3.622, "c": 8.21}, "sites": [["Hf", "2c", 0.25, 0.25, 0.2638], ["Si", "2a", 0.75, 0.25, 0], ["As", "2c", 0.25, 0.25, 0.6179]]}}, "notes_on_the_results": {"notes": ["Through its 5 As, Hf shares edges with 8 Hf, and corners with 4 Hf (Hf–As–Hf 137°). That count leaves out Si.", "The relaxed crystal is itself among the listed phases, one from Alexandria.", "No lower state came from starting with parallel spins."]}, "run_times": {"relaxation_and_ground_state": ["r²SCAN single point, 5 runs (6 atoms): from 5 s (294 k-points, light settings) to 13 s (294 k-points, spin-polarised, light settings) on 4 vCPUs, summing to 41 s.", "r²SCAN relaxation (6 atoms, 384 k-points, 6 steps): 7 s on 16 vCPUs (AMD EPYC).", "r²SCAN relaxation (6 atoms, 784 k-points, 4 steps): 15 s on 4 vCPUs (Intel Xeon 6975P-C).", "r²SCAN single point with band energies (6 atoms, 432 k-points, bands at 205 k-points): 8 s on 4 vCPUs (AMD EPYC 9R45).", "r²SCAN single point with density of states (6 atoms, 216 k-points, 1,728-point k-mesh for the density of states): 25 s on 4 vCPUs (AMD EPYC 7R32).", "r²SCAN+SOC single point with density of states (6 atoms, 216 k-points, 1,728-point k-mesh for the density of states): 45 s on 4 vCPUs (AMD EPYC).", "Together these used 11 vCPU-minutes."]}}